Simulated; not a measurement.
{"material": "BaSnO₃/SrZrO₃ on BiInO₃(001)", "family": "junctions of perovskite oxides", "design": {"substrate": "BiInO3", "face": "001", "first": "BaSnO3", "second": "SrZrO3"}, "junction": "BaSnO₃/SrZrO₃ on BiInO₃(001)", "structure": "perovskite", "substrate": "BiInO₃", "face": "(001)", "method": {"program": "dft", "version": "0.2.0 for most permittivities and relaxations of superlattices", "settings": "PAW at 520 eV. Each layer is relaxed in r²SCAN as a strained bulk crystal. Its band edges are those of a dielectric-dependent hybrid, which is PBE0 with its share of exact exchange set once to the inverse of the layer's electronic permittivity in r²SCAN. r²SCAN adds the shifts from a finer k-mesh and from spin–orbit coupling. The potentials at the atoms of an r²SCAN superlattice line up the two layers, whose middles are held while the interfaces relax, and the barriers are the mean of its two interfaces'."}, "check_against_measurements": {"summary": "The barrier for holes was compared with five measured junctions (Schafranek et al., 2011; Treske et al., 2015; Baniecki et al., 2017; Kim et al., 2019; Hoffmann et al., 2026), which are too few for a verdict. Two of the five are photoemission values that their authors think 0.3 and 0.4 eV too small, and two more junctions were left out since laboratories disagree. Its mean error was 0.58 eV in a value, more than the measured values' mean size of 0.34 eV, and 0.43 eV in a change between two junctions, which beats predicting no change (0.73 eV) only through one of the five. Two barriers calculated as 1.1 eV were measured as 0.16 and 0.30 eV, and one calculated as −0.54 eV as 0.15 eV. HSE06, which hadn't been chosen beforehand, did better on the same five, with 0.37 eV in a value and 0.16 eV in a change. The barrier for electrons did worse than predicting no change, with a mean error of 1.2 eV on six junctions, whose values were derived from valence offsets and gaps, or from tunnelling fits that their authors call underestimates (Kim et al., 2017 and 2019; Cho et al., 2021). Alloys and the gaps are unchecked.", "properties": {"barrier for holes": {"bar": "missed, with too few cases, an error in a change of 0.43 eV, against a bar of 0.35 and 0.73 for predicting no change, and an error in a value of 0.58 eV, against a bar of 0.17", "least_change_taken_as_resolved": "0.75 eV"}}, "failed": {"barrier for electrons": "an error in a change of 0.83 eV, against a bar of 0.13 and 0.27 for predicting no change"}}, "warnings": "An alloy is one small ordered cell, the interfaces are undoped, and the atoms don't vibrate. Whether a layer could be grown, or would relax its strain, separate or take another structure, is untested. Each bulk layer keeps a centre of inversion, so a ferroelectric is calculated unpolarised. The superlattice's free planes can polarise. In five junctions with a titanate, barring their moves in the plane changed the r²SCAN line-up by up to 0.05 eV. Relaxed in the DFT code's r²SCAN, eleven alloys' lattice constants lay from 0.1% below to 0.8% above the interpolated ones, so an alloy's strains can be out by that much. Two B cations in equal amounts are in rock-salt order, whose gap may be far from a random alloy's. The layers share an AO plane at one interface and a BO₂ plane at the other, and the barriers are the mean of the two. Those planes leave no charge even where the cations' valences differ, so any electron gas is left out.", "definitions": "The barrier for electrons is the second layer's conduction edge less the first's, and that for holes is the first's valence edge less the second's. Of the four methods, the last is the result, and the only one that the check against measurements speaks of. The substrate only sets the lattice in the plane. Strain is positive under tension, against a lattice that in an alloy is interpolated linearly between calculated ones.", "barriers_from_the_first_layer_into_the_second_eV": {"r²SCAN": {"electrons": 2.55, "holes": 0.024}, "HSE06": {"electrons": 2.718, "holes": -0.082}, "dielectric-dependent hybrid": {"electrons": 2.766, "holes": -0.048}, "that hybrid with spin–orbit coupling": {"electrons": 2.754, "holes": -0.047}}, "calculated_alignment": "between straddling and staggered, as one barrier is under 0.1 eV", "layers": [{"material": "BaSnO₃", "is_an_ordered_model_of_an_alloy": false, "strains_along_the_cell_vectors_in_the_plane_percent": [-0.86, -0.86], "principal_strains_in_the_plane_percent": [-0.86, -0.86], "strain_along_the_growth_percent": 0.56, "mean_bonds_A": {"Sn–O": 2.058}, "mean_B_O_B_angles_degrees": {"in the plane": 180.0, "across the plane": 180.0}, "electronic_permittivity_r2scan": 4.3, "share_of_exact_exchange": 0.232, "orbitals_of_the_edges_r2scan": {"valence": {"O 2p": 1.0}, "conduction": {"O 2s": 0.267, "Sn 5s": 0.683, "Ba 5s": 0.007, "Ba 6s": 0.044}}, "gap_eV": {"r²SCAN": 1.71, "HSE06": 2.668, "dielectric-dependent hybrid": 3.205, "that hybrid with spin–orbit coupling": 3.21}, "structure_before_relaxing_A": {"symbols": ["O", "O", "O", "O", "O", "O", "O", "O", "O", "O", "O", "O", "Sn", "Sn", "Sn", "Sn", "Ba", "Ba", "Ba", "Ba"], "cell": [[5.792, 0.0, 0.0], [0.0, 5.792, 0.0], [0.0, 0.0, 8.30472]], "positions": [[1.3032, 1.5928, -0.207614], [4.1992, 1.3032, 0.207614], [1.5928, 4.4888, -0.207614], [4.4888, 4.1992, 0.207614], [0.289606, 0.0, 2.07618], [2.606394, 2.896, 2.07618], [1.3032, 1.5928, 4.359974], [4.1992, 1.3032, 3.944746], [1.5928, 4.4888, 4.359974], [4.4888, 4.1992, 3.944746], [-0.289606, 0.0, 6.22854], [3.185606, 2.896, 6.22854], [0.0, 0.0, 0.0], [2.896, 2.896, 0.0], [0.0, 0.0, 4.15236], [2.896, 2.896, 4.15236], [2.896, 0.0, 2.07618], [0.0, 2.896, 2.07618], [2.896, 0.0, 6.22854], [0.0, 2.896, 6.22854]]}, "structure_after_relaxing_A": {"symbols": ["O", "O", "O", "O", "O", "O", "O", "O", "O", "O", "O", "O", "Sn", "Sn", "Sn", "Sn", "Ba", "Ba", "Ba", "Ba"], "cell": [[5.792, 0.0, 0.0], [0.0, 5.792, 0.0], [0.0, 0.0, 8.308137]], "positions": [[1.447926, 1.448073, 8.308175], [4.343926, 1.447927, -3.8e-05], [1.448074, 4.344073, 8.308175], [4.344074, 4.343927, -3.8e-05], [8.6e-05, 8.9e-05, 2.077034], [2.895914, 2.896089, 2.077034], [1.447926, 1.448073, 4.15403], [4.343926, 1.447927, 4.154107], [1.448074, 4.344073, 4.15403], [4.344074, 4.343927, 4.154107], [5.791914, -8.9e-05, 6.231102], [2.896086, 2.895911, 6.231102], [0.0, -0.0, 0.0], [2.896, 2.896, 0.0], [0.0, 0.0, 4.154068], [2.896, 2.896, 4.154068], [2.896129, 7.4e-05, 2.077034], [-0.000129, 2.896074, 2.077034], [2.895871, -7.4e-05, 6.231102], [0.000129, 2.895926, 6.231102]]}}, {"material": "SrZrO₃", "is_an_ordered_model_of_an_alloy": false, "strains_along_the_cell_vectors_in_the_plane_percent": [-0.34, -0.34], "principal_strains_in_the_plane_percent": [-0.34, -0.34], "strain_along_the_growth_percent": 0.13, "mean_bonds_A": {"Zr–O": 2.098}, "mean_B_O_B_angles_degrees": {"in the plane": 155.7, "across the plane": 156.0}, "electronic_permittivity_r2scan": 4.25, "share_of_exact_exchange": 0.235, "orbitals_of_the_edges_r2scan": {"valence": {"O 2p": 0.978, "Sr 5s": 0.009}, "conduction": {"O 2p": 0.025, "Zr 4d": 0.975}}, "gap_eV": {"r²SCAN": 4.284, "HSE06": 5.303, "dielectric-dependent hybrid": 5.923, "that hybrid with spin–orbit coupling": 5.918}, "structure_before_relaxing_A": {"symbols": ["O", "O", "O", "O", "O", "O", "O", "O", "O", "O", "O", "O", "Zr", "Zr", "Zr", "Zr", "Sr", "Sr", "Sr", "Sr"], "cell": [[5.792, 0.0, 0.0], [0.0, 5.792, 0.0], [0.0, 0.0, 8.237019]], "positions": [[1.3032, 1.5928, -0.205911], [4.1992, 1.3032, 0.205911], [1.5928, 4.4888, -0.205911], [4.4888, 4.1992, 0.205911], [0.289621, 0.0, 2.059255], [2.606379, 2.896, 2.059255], [1.3032, 1.5928, 4.32442], [4.1992, 1.3032, 3.912599], [1.5928, 4.4888, 4.32442], [4.4888, 4.1992, 3.912599], [-0.289621, 0.0, 6.177764], [3.185621, 2.896, 6.177764], [0.0, 0.0, 0.0], [2.896, 2.896, 0.0], [0.0, 0.0, 4.118509], [2.896, 2.896, 4.118509], [2.896, 0.0, 2.059255], [0.0, 2.896, 2.059255], [2.896, 0.0, 6.177764], [0.0, 2.896, 6.177764]]}, "structure_after_relaxing_A": {"symbols": ["O", "O", "O", "O", "O", "O", "O", "O", "O", "O", "O", "O", "Zr", "Zr", "Zr", "Zr", "Sr", "Sr", "Sr", "Sr"], "cell": [[5.792, 0.0, 0.0], [0.0, 5.792, 0.0], [0.0, 0.0, 8.231092]], "positions": [[1.234304, 1.662556, 7.911513], [4.130304, 1.233444, 0.31958], [1.661696, 4.558556, 7.911513], [4.557696, 4.129444, 0.31958], [0.425268, 0.103104, 2.057773], [2.470732, 2.999104, 2.057773], [1.234304, 1.662556, 4.435126], [4.130304, 1.233444, 3.795967], [1.661696, 4.558556, 4.435126], [4.557696, 4.129444, 3.795967], [5.366732, -0.103104, 6.173319], [3.321268, 2.792896, 6.173319], [0.0, 0.0, 0.0], [2.896, 2.896, 0.0], [0.0, -0.0, 4.115546], [2.896, 2.896, 4.115546], [2.930476, -0.169709, 2.057773], [-0.034476, 2.726291, 2.057773], [2.861524, 0.169709, 6.173319], [0.034476, 3.065709, 6.173319]]}}], "superlattice": {"thicknesses_A": {"BaSnO₃": 22.8, "SrZrO₃": 26.8}, "atoms_held": [1, 3, 6, 8, 11, 14, 17, 20, 23, 26, 29, 31, 34, 36, 39, 42, 45, 48, 51, 53, 56, 59, 63, 66, 70, 73, 76, 79, 82, 85, 89, 92, 95, 98, 102, 105, 108, 111, 115, 118], "structure_before_relaxing_A": {"symbols": ["O", "O", "O", "O", "O", "O", "O", "O", "O", "O", "O", "O", "O", "O", "O", "O", "O", "O", "O", "O", "O", "O", "O", "O", "O", "O", "O", "O", "O", "O", "O", "O", "O", "Sn", "Sn", "Sn", "Sn", "Sn", "Sn", "Sn", "Sn", "Sn", "Sn", "Sn", "Ba", "Ba", "Ba", "Ba", "Ba", "Ba", "Ba", "Ba", "Ba", "Ba", "Ba", "O", "O", "O", "O", "O", "O", "O", "O", "O", "O", "O", "O", "O", "O", "O", "O", "O", "O", "O", "O", "O", "O", "O", "O", "O", "O", "O", "O", "O", "O", "O", "O", "O", "O", "O", "O", "O", "O", "O", "Zr", "Zr", "Zr", "Zr", "Zr", "Zr", "Zr", "Zr", "Zr", "Zr", "Zr", "Zr", "Zr", "Sr", "Sr", "Sr", "Sr", "Sr", "Sr", "Sr", "Sr", "Sr", "Sr", "Sr", "Sr", "Sr"], "cell": [[5.792, 0.0, 0.0], [0.0, 5.792, 0.0], [0.0, 0.0, 49.598426]], "positions": [[1.447926, 1.448073, 3.8e-05], [1.447926, 1.448073, 8.308175], [1.447926, 1.448073, 16.616312], [4.343926, 1.447927, 8.308099], [4.343926, 1.447927, 16.616236], [1.448074, 4.344073, 3.8e-05], [1.448074, 4.344073, 8.308175], [1.448074, 4.344073, 16.616312], [4.344074, 4.343927, 8.308099], [4.344074, 4.343927, 16.616236], [8.6e-05, 8.9e-05, 2.077034], [8.6e-05, 8.9e-05, 10.385171], [8.6e-05, 8.9e-05, 18.693308], [2.895914, 2.896089, 2.077034], [2.895914, 2.896089, 10.385171], [2.895914, 2.896089, 18.693308], [1.447926, 1.448073, 4.15403], [1.447926, 1.448073, 12.462167], [1.447926, 1.448073, 20.770304], [4.343926, 1.447927, 4.154107], [4.343926, 1.447927, 12.462244], [4.343926, 1.447927, 20.770381], [1.448074, 4.344073, 4.15403], [1.448074, 4.344073, 12.462167], [1.448074, 4.344073, 20.770304], [4.344074, 4.343927, 4.154107], [4.344074, 4.343927, 12.462244], [4.344074, 4.343927, 20.770381], [5.791914, 5.791911, 6.231102], [5.791914, 5.791911, 14.539239], [2.896086, 2.895911, 6.231102], [2.896086, 2.895911, 14.539239], [2.896086, 2.895911, 22.847376], [-0.0, 0.0, 0.0], [-0.0, 0.0, 8.308137], [-0.0, 0.0, 16.616274], [2.896, 2.896, 8.308137], [2.896, 2.896, 16.616274], [-0.0, 0.0, 4.154068], [-0.0, 0.0, 12.462205], [-0.0, 0.0, 20.770342], [2.896, 2.896, 4.154068], [2.896, 2.896, 12.462205], [2.896, 2.896, 20.770342], [2.896129, 7.4e-05, 2.077034], [2.896129, 7.4e-05, 10.385171], [2.896129, 7.4e-05, 18.693308], [5.791871, 2.896074, 2.077034], [5.791871, 2.896074, 10.385171], [5.791871, 2.896074, 18.693308], [2.895871, 5.791926, 6.231102], [2.895871, 5.791926, 14.539239], [0.000129, 2.895926, 6.231102], [0.000129, 2.895926, 14.539239], [0.000129, 2.895926, 22.847376], [1.234304, 1.662556, 24.585571], [1.234304, 1.662556, 32.816663], [1.234304, 1.662556, 41.047755], [4.130304, 1.233444, 25.22473], [4.130304, 1.233444, 33.455822], [4.130304, 1.233444, 41.686914], [4.130304, 1.233444, 0.31958], [1.661696, 4.558556, 24.585571], [1.661696, 4.558556, 32.816663], [1.661696, 4.558556, 41.047755], [4.557696, 4.129444, 25.22473], [4.557696, 4.129444, 33.455822], [4.557696, 4.129444, 41.686914], [4.557696, 4.129444, 0.31958], [0.425268, 0.103104, 26.962923], [0.425268, 0.103104, 35.194015], [0.425268, 0.103104, 43.425107], [2.470732, 2.999104, 26.962923], [2.470732, 2.999104, 35.194015], [2.470732, 2.999104, 43.425107], [1.234304, 1.662556, 29.340276], [1.234304, 1.662556, 37.571368], [1.234304, 1.662556, 45.80246], [4.130304, 1.233444, 28.701117], [4.130304, 1.233444, 36.932209], [4.130304, 1.233444, 45.163301], [1.661696, 4.558556, 29.340276], [1.661696, 4.558556, 37.571368], [1.661696, 4.558556, 45.80246], [4.557696, 4.129444, 28.701117], [4.557696, 4.129444, 36.932209], [4.557696, 4.129444, 45.163301], [5.366732, 5.688896, 22.847377], [5.366732, 5.688896, 31.078469], [5.366732, 5.688896, 39.309561], [5.366732, 5.688896, 47.540653], [3.321268, 2.792896, 31.078469], [3.321268, 2.792896, 39.309561], [3.321268, 2.792896, 47.540653], [-0.0, -0.0, 24.90515], [-0.0, -0.0, 33.136242], [-0.0, -0.0, 41.367334], [2.896, 2.896, 24.90515], [2.896, 2.896, 33.136242], [2.896, 2.896, 41.367334], [2.896, 2.896, -0.0], [-0.0, -0.0, 29.020696], [-0.0, -0.0, 37.251788], [-0.0, -0.0, 45.48288], [2.896, 2.896, 29.020696], [2.896, 2.896, 37.251788], [2.896, 2.896, 45.48288], [2.930476, 5.622291, 26.962923], [2.930476, 5.622291, 35.194015], [2.930476, 5.622291, 43.425107], [5.757524, 2.726291, 26.962923], [5.757524, 2.726291, 35.194015], [5.757524, 2.726291, 43.425107], [2.861524, 0.169709, 22.847377], [2.861524, 0.169709, 31.078469], [2.861524, 0.169709, 39.309561], [2.861524, 0.169709, 47.540653], [0.034476, 3.065709, 31.078469], [0.034476, 3.065709, 39.309561], [0.034476, 3.065709, 47.540653]]}, "structure_after_relaxing_A": {"symbols": ["O", "O", "O", "O", "O", "O", "O", "O", "O", "O", "O", "O", "O", "O", "O", "O", "O", "O", "O", "O", "O", "O", "O", "O", "O", "O", "O", "O", "O", "O", "O", "O", "O", "Sn", "Sn", "Sn", "Sn", "Sn", "Sn", "Sn", "Sn", "Sn", "Sn", "Sn", "Ba", "Ba", "Ba", "Ba", "Ba", "Ba", "Ba", "Ba", "Ba", "Ba", "Ba", "O", "O", "O", "O", "O", "O", "O", "O", "O", "O", "O", "O", "O", "O", "O", "O", "O", "O", "O", "O", "O", "O", "O", "O", "O", "O", "O", "O", "O", "O", "O", "O", "O", "O", "O", "O", "O", "O", "O", "Zr", "Zr", "Zr", "Zr", "Zr", "Zr", "Zr", "Zr", "Zr", "Zr", "Zr", "Zr", "Zr", "Sr", "Sr", "Sr", "Sr", "Sr", "Sr", "Sr", "Sr", "Sr", "Sr", "Sr", "Sr", "Sr"], "cell": [[5.792, 0.0, 0.0], [0.0, 5.792, 0.0], [0.0, 0.0, 49.598426]], "positions": [[1.333013, 1.546054, -0.218158], [1.447926, 1.448073, 8.308175], [1.432646, 1.463688, 16.594874], [4.343926, 1.447927, 8.308099], [4.332999, 1.440417, 16.645968], [1.526469, 4.463531, -0.218929], [1.448074, 4.344073, 8.308175], [1.458815, 4.357892, 16.579188], [4.344074, 4.343927, 8.308099], [4.355272, 4.332896, 16.636291], [0.130982, 0.00639, 2.076116], [8.6e-05, 8.9e-05, 10.385171], [0.069326, -0.017837, 18.688854], [2.782562, 2.902895, 2.09782], [2.895914, 2.896089, 10.385171], [2.817116, 2.912401, 18.688786], [1.467341, 1.427553, 4.215073], [1.447926, 1.448073, 12.462167], [1.513086, 1.381407, 20.860361], [4.362119, 1.462659, 4.10531], [4.343926, 1.447927, 12.462244], [4.389479, 1.496834, 20.649351], [1.427858, 4.325869, 4.216093], [1.448074, 4.344073, 12.462167], [1.427927, 4.328223, 20.882044], [4.330887, 4.361115, 4.105802], [4.344074, 4.343927, 12.462244], [4.277005, 4.410313, 20.714766], [5.758585, 5.792898, 6.234764], [5.791914, 5.791911, 14.539239], [2.930141, 2.896157, 6.234211], [2.896086, 2.895911, 14.539239], [3.042906, 2.808035, 22.80881], [-0.016062, 0.018177, -0.027032], [0.0, 0.0, 8.308137], [0.004581, 0.000492, 16.613994], [2.896, 2.896, 8.308137], [2.888598, 2.899204, 16.613526], [0.010524, 2e-05, 4.15598], [0.0, 0.0, 12.462205], [-0.009806, 0.005966, 20.764439], [2.887371, 2.896567, 4.161798], [2.896, 2.896, 12.462205], [2.904146, 2.898165, 20.762537], [2.905253, -0.001245, 2.104915], [2.896129, 7.4e-05, 10.385171], [2.897154, 0.006179, 18.689171], [5.78364, 2.890903, 2.101396], [5.791871, 2.896074, 10.385171], [5.787479, 2.90195, 18.678201], [2.897804, 5.791443, 6.237063], [2.895871, 5.791926, 14.539239], [-0.000717, 2.895213, 6.236635], [0.000129, 2.895926, 14.539239], [0.007743, 2.915332, 22.790441], [1.20691, 1.693398, 24.802979], [1.234304, 1.662556, 32.816663], [1.233286, 1.664049, 41.049052], [4.128743, 1.217176, 25.119118], [4.130304, 1.233444, 33.455822], [4.126777, 1.232203, 41.683468], [4.245965, 1.345938, 0.130189], [1.74628, 4.626986, 24.642428], [1.661696, 4.558556, 32.816663], [1.661856, 4.561131, 41.04796], [4.590518, 4.102953, 25.147175], [4.557696, 4.129444, 33.455822], [4.560578, 4.127758, 41.683133], [4.451401, 4.262143, 0.121103], [0.37842, 0.041911, 26.967729], [0.425268, 0.103104, 35.194015], [0.411555, 0.105957, 43.42429], [2.522974, 3.025861, 26.965352], [2.470732, 2.999104, 35.194015], [2.479779, 3.004401, 43.416946], [1.230282, 1.665031, 29.310609], [1.234304, 1.662556, 37.571368], [1.189533, 1.712664, 45.75931], [4.12191, 1.219874, 28.698033], [4.130304, 1.233444, 36.932209], [4.10195, 1.212346, 45.19887], [1.667732, 4.55852, 29.345185], [1.661696, 4.558556, 37.571368], [1.705823, 4.607082, 45.76054], [4.578425, 4.10657, 28.739495], [4.557696, 4.129444, 36.932209], [4.583392, 4.107368, 45.205116], [5.571804, 5.810944, 22.811011], [5.367558, 5.695944, 31.082286], [5.366732, 5.688896, 39.309561], [5.454993, 5.732725, 47.536191], [3.319677, 2.782308, 31.081406], [3.321268, 2.792896, 39.309561], [3.227821, 2.82369, 47.529961], [0.03486, -0.025549, 24.912241], [0.0, 0.0, 33.136242], [-0.002843, 0.001406, 41.364598], [2.882593, 2.881425, 24.913841], [2.896, 2.896, 33.136242], [2.897842, 2.897832, 41.36175], [2.912815, 2.916146, -0.025736], [-0.006299, -0.005711, 29.027663], [0.0, 0.0, 37.251788], [0.011154, -0.000326, 45.480704], [2.906084, 2.900119, 29.02711], [2.896, 2.896, 37.251788], [2.879761, 2.89481, 45.468058], [2.919768, 5.639538, 26.926246], [2.930476, 5.622291, 35.194015], [2.924601, 5.62465, 43.428936], [5.778118, 2.726446, 26.965248], [5.757524, 2.726291, 35.194015], [5.759466, 2.72744, 43.429932], [2.922106, 0.044365, 22.735238], [2.861682, 0.169842, 31.077555], [2.861524, 0.169709, 39.309561], [2.888635, 0.128106, 47.569319], [0.036208, 3.063127, 31.072673], [0.034476, 3.065709, 39.309561], [-0.005041, 3.021681, 47.568076]]}}, "run_times": ["r²SCAN relaxation of a strained layer in the DFT code, 4 runs (20 atoms): 21 to 49 s each on 16 vCPUs (AMD EPYC, Intel Xeon).", "r²SCAN bands and permittivity of a strained layer in the DFT code, 2 runs (20 atoms): 57 to 79 s each on 16 vCPUs (AMD EPYC).", "r²SCAN, HSE06, dielectric-dependent hybrid and spin–orbit levels of a strained layer in the DFT code, 2 runs (20 atoms): 104 to 209 s each on 16 vCPUs (AMD EPYC).", "r²SCAN relaxation of the superlattice (120 atoms): 170 s on 16 vCPUs (AMD EPYC)."]}